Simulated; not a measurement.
{"title": "K dissolved in Ag", "series": ["Guests in Ag, on the host's site", "K in elemental metals, on the host's site"], "method": "Plane-wave PAW DFT in our DFT code, in a neutral periodic cell of the ideal crystal, of fixed size, at 0 K, with no zero-point energy or spin–orbit coupling. The learned potential PET-MAD-S 1.6 proposed starting structures, and gives none of the values. r²SCAN relaxed them with quicker settings: a 2×2×2 k-mesh, a smearing of 0.2 eV, coarser grids, larger cores for a host's late metals, and plane waves that fade out around 390 eV. r²SCAN's energies are single points at those structures, on a 6×6×6 mesh (interpolated from a coarser one) with that cutoff at 450 eV and a search for lower electronic and magnetic states, and are extrapolated from a smearing of 0.1 eV to none. PBEsol, RPBE and optB86b-vdW gave single points on the coarse mesh, with spin only where r²SCAN has moments and with those structures stretched to each one's own lattice, and take r²SCAN's correction for the mesh.", "definitions": "A solution energy is that of putting one guest atom in the crystal, and is positive where that costs energy. The guest comes from body-centred cubic K. A removed host atom joins the host. A relaxation volume is by how much the defect would swell a free crystal, from the cell's pressure. The strain energy is roughly what that swelling would take off the solution energy, and hasn't been taken off. A route's highest saddle includes the making of any vacancy, and so is its activation energy in equilibrium, along its easiest direction. Routes and sites that aren't listed aren't compared, and may be lower.", "known_errors": "These solution energies haven't been checked against measurements. In metals, solutes' activation energies by vacancies were on average 6% off the measured ones, and their differences 74%. That misses our mark for the differences. In tests, a final mesh 1.6 times as dense moved 9 solution energies by 0.03 eV on average (0.9% of their size, and 0.06 eV at most). Cells of twice the size moved 15 solution energies by 0.05 eV on average (1.4% of their size, and 0.19 eV at most). VASP in our DFT code's place moved 9 solution energies by 0.01 eV on average (0.3% of their size, and 0.03 eV at most).", "host": {"name": "Ag", "structure": "face-centred cubic", "space_group": "Fm-3m (225)", "r²SCAN lattice constants, Å": [4.105, 4.105, 4.105], "r²SCAN bulk modulus, GPa": 104, "supercell": "108 sites, at least 12.31 Å from their images"}, "sites": {"on the Ag site": {"solution energy, eV": {"r²SCAN": 1.39, "PBEsol": 1.44, "RPBE": 1.29, "optB86b-vdW": 1.23}, "agreement": "r²SCAN, PBEsol, RPBE and optB86b-vdW put it from 1.23 to 1.44 eV, a spread of 15% of r²SCAN's value.", "in r²SCAN": {"guest's nearest atoms' distances, Å": {"Ag": [3.02, 3.02, 3.03, 3.03, 3.03, 3.03, 3.03, 3.03, 3.03, 3.03, 3.03, 3.03]}, "guest's Bader charge, e": 0.66, "guest's Bader volume, Å³": 14.9, "guest's moment, μB": 0.0, "relaxation volume, Å³": 15.1, "those distances in the perfect crystal, Å": {"Ag": [2.9, 2.9, 2.9, 2.9, 2.9, 2.9, 2.9, 2.9, 2.9, 2.9, 2.9, 2.9]}, "guest's distance from the site, Å": 0.0, "largest move of a host atom, Å": 0.13, "strain energy of the fixed cell, eV": 0.04, "atoms around the guest (x y z from it, Å)": "Ag 0.00 2.14 2.14; Ag 0.00 2.14 -2.14; Ag 2.14 -2.14 0.00; Ag 2.14 0.00 2.14; Ag 2.14 2.14 0.00; Ag 2.14 0.00 -2.14; Ag -2.14 0.00 2.14; Ag 0.00 -2.14 -2.14; Ag 0.00 -2.14 2.14; Ag -2.14 -2.14 0.00; Ag -2.14 0.00 -2.14; Ag -2.15 2.14 0.00"}}}, "compared": {"each route's highest saddle over the guest on its lowest site, eV": {"by vacancies": {"r²SCAN": 1.05, "PBEsol": 1.29, "RPBE": 0.8, "optB86b-vdW": 1.2}}}, "run_times": ["r²SCAN relaxation of the perfect supercell, in our DFT code (108 atoms): 87 s on 16 vCPUs (AMD EPYC).", "r²SCAN single points at the full cutoff, on the fine mesh with a search for lower electronic states, and on the coarse mesh, in our DFT code, 2 runs (108 atoms): 37 to 44 s each on one H100.", "single points in PBEsol, RPBE, optB86b-vdW, in our DFT code, 2 runs (108 atoms): 12 s each on one H100.", "relaxations of a reference crystal or molecule in each functional, in our DFT code, 4 runs (1 to 2 atoms): 7 to 16 s each on 8 vCPUs (AMD EPYC, Intel Xeon).", "a search for single sites' forms with the learned potential PET-MAD-S 1.6, which only proposes structures (108 atoms): 57 s on 4 vCPUs (AMD EPYC).", "r²SCAN relaxations of one site, in our DFT code (108 atoms): 117 s on 8 vCPUs (AMD EPYC 9755)."]}